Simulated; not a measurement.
{"formula": "La3AgIn", "space_group": "Cmcm", "property": "magnetic ground state among collinear orders", "method": {"name": "r²SCAN", "program": "dft", "known_error": "On metals with no moment on V to Ni or in an f shell in our tests, it told rightly whether a magnet has a net moment or is an antiferromagnet in 4 of 7, gave moments to 7 of 18 that have no magnetic order, and made weak magnets' moments several times too large. Its competing phases and elements may have used any of our builds. Put on one zero, their energies agreed within 0.13 meV per atom in nine of ten, but about one magnetic run in fifty ended in another state."}, "notes": ["The moments are spins alone, and a site's is that within a sphere whose radius is about 0.4 of its atom's shortest bond.", "A label such as La1 counts that element's sites, in the structure's order.", "The polarisation is averaged over about 0.1 eV.", "r²SCAN can give a metal moments that are too large, or that the real one lacks, and can choose the wrong order."], "caution": "Some of these results are doubtful; see the notes after them.", "structure": {"cell": {"a": 5.629, "b": 20.113, "c": 5.579}, "sites": [["La", "4c", 0, 0.0616, 0.25], ["La", "4c", 0, 0.2494, 0.25], ["La", "4c", 0, 0.4345, 0.25], ["Ag", "4c", 0, 0.6488, 0.25], ["In", "4c", 0, 0.8466, 0.25]], "relaxed_in": "r²SCAN", "starting_structure": "a calculated one from the Alexandria database"}, "values": {"magnetic_order": "ferrimagnetic", "kind_of_order_is_decided_in_this_method": false, "net_moment_μB_per_formula_unit": 0.13, "magnetisation_T": 0.01, "site_moments_μB": {"La1": [0.27, -0.01], "La2": -0.18, "La3": [0.25, -0.06]}, "spin_polarisation_at_fermi_level_percent": 4, "list_of_orders": [{"order": "parallel spins", "energy_meV_per_magnetic_atom": -1.8}, {"order": "the ground state's order (spins opposed in none of the La1–La1 pairs at 3.76 Å, all of the La2–La3 pairs at 3.79 Å and all of the La1–La2 pairs at 3.83 Å)", "energy_meV_per_magnetic_atom": 2.0}, {"order": "spins opposed in all of the La2–La3 pairs at 3.79 Å (0.3 μB on only half of the La)", "energy_meV_per_magnetic_atom": 2.5}]}, "ground_state": {"method": "r²SCAN", "program": "dft", "energy_above_hull_meV_per_atom": 44}, "notes_on_the_results": {"notes": ["By their coarse meshes of k-points, the list's energies can be several meV off.", "The magnetic order is undecided, since the lowest states are too close to rank with confidence. One of them has a net moment of 1.2 μB per formula unit, and the values are for another. Spins are opposed in all of the La2–La3 pairs at 3.72 Å and in none of the La1–La1 pairs at 3.73 Å.", "This is the lowest state found from 34 collinear starts. The list's distances and energies, per magnetic atom, are from rougher runs with fewer k-points, on the structure relaxed from parallel spins. With the two compared states relaxed and with the full k-points, this state lies 0.9 meV per magnetic atom below the state that is the list's zero. The list leaves out further states, from +3.1 up. The atoms that count as magnetic here are 2/3 of the La.", "In its magnetic order, a distortion shifts atoms by up to 0.03 Å, which is averaged out in the structure that is given."]}}